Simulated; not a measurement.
{"formula": "CaCd4O5", "space_group": "I4/m", "property": "electric field gradients and quadrupole couplings", "method": {"name": "r²SCAN", "program": "dft", "known_error": "In our tests on 74 crystals, 83 quadrupole couplings of various elements lay typically 10% from the measured ones, and within 25% four times in five, though small ones can be far off."}, "notes": ["The gradients are for atoms at rest. Vzz is the tensor's principal value of largest size. A coupling is the size of eQVzz/h, for the isotope's tabulated quadrupole moment Q (Stone, IAEA, INDC(NDS)-0833, 2021). A site's number counts its element's sites in the structure's order.", "The remaining notes are on the crystal's structure and ground state.", "The gap of an oxide of Zn, Cd, In or tetravalent Sn in r²SCAN is often half the real one."], "structure": {"cell": {"a": 7.451, "c": 4.736}, "sites": [["Ca", "2a", 0, 0, 0], ["Cd", "8h", 0.1993, 0.4015, 0], ["O", "2b", 0, 0, 0.5], ["O", "8h", 0.1021, 0.6986, 0]], "relaxed_in": "r²SCAN", "starting_structure": "a calculated one, made by putting other elements into a structure from the Materials Project or the Crystallography Open Database and relaxing it with the learned potential PET-OMat"}, "values": {"sites": {"Ca": {"Vzz_1e21_V_per_m2": -0.59, "asymmetry": 0.0, "isotope": "43Ca", "quadrupole_coupling_size_MHz": 0.584, "highest_NQR_line_MHz": 0.125}, "Cd": {"Vzz_1e21_V_per_m2": -1.58, "asymmetry": 0.31}, "O1": {"Vzz_1e21_V_per_m2": -6.26, "asymmetry": 0.0, "Vzz_axis": "along c (towards a neighbouring Ca)", "isotope": "17O", "quadrupole_coupling_size_MHz": 3.87, "highest_NQR_line_MHz": 1.16}, "O2": {"Vzz_1e21_V_per_m2": -2.74, "asymmetry": 0.1, "Vzz_axis": "at right angles to c (along its bonds to Ca and Cd)", "isotope": "17O", "quadrupole_coupling_size_MHz": 1.69, "highest_NQR_line_MHz": 0.507}}}, "ground_state": {"method": "r²SCAN", "program": "dft", "energy_above_hull_meV_per_atom": 0, "magnetic_order": "none"}, "notes_on_the_results": {"notes": ["By Löwdin's projections, O1's p orbital along the axis of Vzz holds 1.80 electrons, and the two across it 1.72 each on average; O2's p orbital along the axis of Vzz holds 1.78 electrons, and the two across it 1.74 each on average. These counts move charge from anions to cations, so they compare only between sites with like neighbours, and to about 0.03 electron. In our tests an imbalance of under 0.2 electron followed the gradient poorly."]}, "run_times": {"this_property": ["r²SCAN single point with electric field gradients (10 atoms, 320 k-points): 13 s on 4 vCPUs (Intel Xeon).", "r²SCAN single point (10 atoms, 320 k-points): 18 s on 4 vCPUs (Intel Xeon).", "Together these used 2.1 vCPU-minutes."]}}